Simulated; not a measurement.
{"formula": "Tl2PuTa3O12", "space_group": "R-3m", "property": "magnetic ground state among collinear orders", "method": {"name": "r²SCAN", "program": "dft", "known_error": "On compounds of Ce, Yb and the actinides in our tests, it told rightly whether a magnet has a net moment or is an antiferromagnet in 29 of 41, and gave moments to 30 of 43 that have no magnetic order."}, "notes": ["The moments are spins alone, and a site's is that within a sphere whose radius is about 0.4 of its atom's shortest bond.", "A label such as O2 counts that element's sites, in the structure's order.", "The values with spin–orbit coupling rest on a further run, with no atom moved and the spins started along c. All the others leave it out. A small change in an actinide's spin doesn't show that the coupling matters little.", "A partly filled 5f shell has several states in r²SCAN, and a calculation can end in one that is up to 0.1 eV per atom above the lowest, with another gap and another ranking of the magnetic orders.", "The moments on plutonium are the spins alone, without the orbital moment, which opposes the spin and is usually as large or larger. The real moments on plutonium, and their order, may be quite different, or they may vanish.", "r²SCAN puts the filled 5f levels of plutonium too high and the empty ones too low, so the real gap may be much wider than r²SCAN's, as it was by 1.5 to 2 eV in our tests of three dioxides.", "With spin–orbit coupling a gap in r²SCAN is usually too narrow, so it needn't be nearer the real one than the gap without."], "caution": "Some of these results are doubtful; see the notes after them.", "values": {"magnetic_order": "antiferromagnetic", "kind_of_order_is_decided_in_this_method": true, "net_moment_μB_per_formula_unit": 0.0, "site_moments_μB": {"Pu": [1.16, -1.16], "O2": [0.06, -0.06]}, "with_spin_orbit": {"sizes_of_spin_moments_μB": {"Pu": 1.08}}, "without_it_on_the_same_k_points": {"sizes_of_spin_moments_μB": {"Pu": 1.16}}, "list_of_orders": [{"order": "the ground state's order (spins opposed in none of the Pu–Pu pairs at 7.37 Å and all at 7.54 Å)", "energy_meV_per_magnetic_atom": -2.3}, {"order": "spins opposed in 2/3 of the Pu–Pu pairs at 7.37 Å and 2/3 at 7.54 Å", "energy_meV_per_magnetic_atom": -1.6}, {"order": "spins opposed in 2/3 of the Pu–Pu pairs at 7.37 Å and 1/3 at 7.54 Å", "energy_meV_per_magnetic_atom": -0.7}, {"order": "parallel spins", "energy_meV_per_magnetic_atom": 0}]}, "structure": {"cell": {"a": 7.373, "c": 18.663}, "sites": [["Tl", "6c", 0, 0, 0.4032], ["Pu", "3a", 0, 0, 0], ["Ta", "9d", 0.5, 0, 0.5], ["O", "18h", 0.1266, 0.8734, 0.1857], ["O", "18h", 0.1269, 0.8731, 0.9378]], "relaxed_in": "r²SCAN", "starting_structure": "a calculated one from the Alexandria database"}, "ground_state": {"method": "r²SCAN", "program": "dft", "energy_above_hull_meV_per_atom": 100}, "notes_on_the_results": {"notes": ["By their coarse meshes of k-points, the list's energies can be several meV off.", "Spins are parallel out to 7.37 Å, and opposed in all of the Pu–Pu pairs at 7.54 Å and in all at 10.54 Å. The spins form alternating (001) layers, 6.2 Å apart. With its spins parallel, the net moment is 1.00 μB per formula unit, which counts the spin outside the spheres too.", "This is the lowest state found from five collinear starts. The list's distances and energies, per Pu, are from rougher runs with fewer k-points, on the structure relaxed from parallel spins. With the full k-points, and relaxed only where that promised a gain, this state lies 2.4 meV per Pu below parallel spins. Relaxing this order promised next to no gain, so its structure is the one to which the parallel start relaxed. The list leaves out the state without moments, which lies at +704.", "The ground state's band edges weren't searched for again with spin–orbit coupling, so its gap with that may be too wide."]}}